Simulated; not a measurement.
{"series": "Reduction of Mo(IV) with n × chloride, at a net charge of −1, to Mo(III), with a proton for each electron", "what_changes": "the number of ligands, n", "about": "These values are gathered from the members' own records, and the series may have further members that aren't given here. A pair of members is compared in the methods that have both. The methods disagree on it if two put it in opposite orders, each by more than any stated margin, and it's otherwise too close to tell if one is within that margin. Signs are counted likewise. A percentage is null where the mean size is within the margin. Agreement between methods doesn't show that they're right.", "quantities": [{"quantity": "standard potential against the hydrogen electrode, in V, with 12 outer waters", "methods_and_checks": ["Single points in def2-TZVPD and SMD water, with any CCSD(T) in a local approximation (DLPNO) and near its basis limit, on B3LYP-D4's structures and vibrations of the lowest forms that a learned potential proposed, at 25 °C. Any CCSD(T) has ωB97M-V's outer waters. All methods share their arrangements, which scatter by about 6 kJ/mol a solute, so small differences between members may be chance. Against 76 potentials that were measured, or follow from measured constants, ωB97M-V's values with 12 outer waters were 0.20 V off on average (34% of their mean size), with a mean error of +0.12. The other methods' average misses were: PBE0-D3(BJ) 0.19, r²SCAN-D4 0.31, CCSD(T) 0.08 (on 12). Between like-charged cases that differ only in the ion or the ligand, the 104 changes were off by 35% of their measured mean size, and 96% of the 83 of 0.2 V or more had the right sign. Within one oxidation state, the 46 changes were off by 14% of their measured mean size, and 100% of the 35 of 0.2 V or more had the right sign. The check of ωB97M-V, whose marks were 0.3 V, 50% and 85%, was passed."], "members": [{"member": "n = 1", "note": "[MoCl(OH)₄(H₂O)]⁻ + H⁺ + e⁻ ⇌ [MoCl(OH)₃(H₂O)₂]⁻. Its record lists a doubt.", "ωB97M-V": -0.1, "PBE0-D3(BJ)": -0.11, "r²SCAN-D4": -0.42}, {"member": "n = 2", "note": "[MoCl₂(OH)₃(H₂O)]⁻ + H⁺ + e⁻ ⇌ [MoCl₂(OH)₂(H₂O)₂]⁻.", "ωB97M-V": 0.07, "PBE0-D3(BJ)": 0.02, "r²SCAN-D4": -0.28}, {"member": "n = 3", "note": "[MoCl₃(OH)₂(H₂O)]⁻ + H⁺ + e⁻ ⇌ [MoCl₃(OH)(H₂O)₂]⁻.", "ωB97M-V": 0.37, "PBE0-D3(BJ)": 0.29, "r²SCAN-D4": 0.02}], "agreement": {"margin": 0.05, "all methods": {"on_each_member's_sign": {"agree": 1, "disagree": 1, "too_close_to_tell": 1}, "on_each_pair's_order": {"agree": 3, "disagree": 0}}, "PBE0-D3(BJ) against ωB97M-V": {"on_each_member's_sign": {"agree": 2, "disagree": 0, "too_close_to_tell": 1}, "on_each_pair's_order": {"agree": 3, "disagree": 0}, "mean_difference": -0.0467, "mean_absolute_difference_as_percent_of_the_mean_size": 25.9, "mean_absolute_difference_in_changes_between_members_as_percent_of_their_mean_size": 14.9}, "r²SCAN-D4 against ωB97M-V": {"on_each_member's_sign": {"agree": 1, "disagree": 1, "too_close_to_tell": 1}, "on_each_pair's_order": {"agree": 3, "disagree": 0}, "mean_difference": -0.34, "mean_absolute_difference_as_percent_of_the_mean_size": 188.9, "mean_absolute_difference_in_changes_between_members_as_percent_of_their_mean_size": 6.4}}}, {"quantity": "standard potential against the hydrogen electrode, in V, with no outer waters", "methods_and_checks": ["Single points in def2-TZVPD and SMD water, with any CCSD(T) in a local approximation (DLPNO) and near its basis limit, on B3LYP-D4's structures and vibrations of the lowest forms that a learned potential proposed, at 25 °C. Each species' form was chosen by ωB97M-V, allowing for outer waters, and so needn't be its lowest without them, or in another method. Against 76 potentials that were measured, or follow from measured constants, ωB97M-V's values with no outer waters were 0.47 V off on average (83% of their mean size), with a mean error of +0.43. The other methods' average misses were: PBE0-D3(BJ) 0.36, r²SCAN-D4 0.27, LC-ωPBE-D3(BJ) 0.44, CCSD(T) 0.29 (on 12). Between like-charged cases that differ only in the ion or the ligand, the 104 changes were off by 29% of their measured mean size, and 99% of the 83 of 0.2 V or more had the right sign. Within one oxidation state, the 46 changes were off by 18% of their measured mean size, and 100% of the 35 of 0.2 V or more had the right sign. The check of ωB97M-V, whose marks were 0.3 V, 50% and 85%, was missed."], "members": [{"member": "n = 1", "note": "[MoCl(OH)₄(H₂O)]⁻ + H⁺ + e⁻ ⇌ [MoCl(OH)₃(H₂O)₂]⁻. Its record lists a doubt.", "ωB97M-V": -0.43, "PBE0-D3(BJ)": -0.55, "r²SCAN-D4": -0.82, "LC-ωPBE-D3(BJ)": -0.4}, {"member": "n = 2", "note": "[MoCl₂(OH)₃(H₂O)]⁻ + H⁺ + e⁻ ⇌ [MoCl₂(OH)₂(H₂O)₂]⁻.", "ωB97M-V": -0.28, "PBE0-D3(BJ)": -0.41, "r²SCAN-D4": -0.69, "LC-ωPBE-D3(BJ)": -0.24}, {"member": "n = 3", "note": "[MoCl₃(OH)₂(H₂O)]⁻ + H⁺ + e⁻ ⇌ [MoCl₃(OH)(H₂O)₂]⁻.", "ωB97M-V": 0.07, "PBE0-D3(BJ)": -0.07, "r²SCAN-D4": -0.34, "LC-ωPBE-D3(BJ)": 0.12}], "agreement": {"margin": 0.05, "all methods": {"on_each_member's_sign": {"agree": 2, "disagree": 1}, "on_each_pair's_order": {"agree": 3, "disagree": 0}}, "PBE0-D3(BJ) against ωB97M-V": {"on_each_member's_sign": {"agree": 2, "disagree": 1}, "on_each_pair's_order": {"agree": 3, "disagree": 0}, "mean_difference": -0.13, "mean_absolute_difference_as_percent_of_the_mean_size": 50.0, "mean_absolute_difference_in_changes_between_members_as_percent_of_their_mean_size": 4.0}, "r²SCAN-D4 against ωB97M-V": {"on_each_member's_sign": {"agree": 2, "disagree": 1}, "on_each_pair's_order": {"agree": 3, "disagree": 0}, "mean_difference": -0.403, "mean_absolute_difference_as_percent_of_the_mean_size": 155.1, "mean_absolute_difference_in_changes_between_members_as_percent_of_their_mean_size": 4.0}, "LC-ωPBE-D3(BJ) against ωB97M-V": {"on_each_member's_sign": {"agree": 3, "disagree": 0}, "on_each_pair's_order": {"agree": 3, "disagree": 0}, "mean_difference": 0.04, "mean_absolute_difference_as_percent_of_the_mean_size": 15.4, "mean_absolute_difference_in_changes_between_members_as_percent_of_their_mean_size": 4.0}}}]}